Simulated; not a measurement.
{"material": "ScP on AlSb(001)", "family": "metallic compounds on III–V and II–VI semiconductors", "design": {"semiconductor": "AlSb", "face": "(001)", "contact": "ScP"}, "name": "ScP on AlSb(001)", "semiconductor": "AlSb", "semiconductor_face": "(001)", "contact": "ScP", "contact_structure": "relaxed from COD 2310238", "contact_space_group": "Fm-3m", "spin": "none, so any magnetic order is left out", "terminating_element": null, "segregated_element": null, "method": "Periodic cells of alternating semiconductor and contact, each with two interfaces and its own orientation of the contact, which takes the strain. The learned potential PET-MAD chose each cell's endings and arrangement. Our DFT code then relaxed all but the semiconductor's middle in r²SCAN (PAW, 480 eV). A barrier joins r²SCAN's Fermi level to the bulk's HSE06 band edges through the electrostatic potential in that middle, with spin–orbit coupling in the valence edge. It and the interface energy are means of the cell's two interfaces. The interface energy is against the bulk semiconductor and the strained contact, whose strain energy is the learned potential's, at the chemical potentials given, which are in the middle of any range that is left free, and against the pure element for any added atoms. That with no reservoir has each cell at the potentials that favour it least, of those that the two crystals allow. A relaxation has settled once its forces are under 0.12 eV/Å and the next step promises under 0.03 eV, or once they are under 0.35 eV/Å and two steps have gained under 0.03 eV.", "check_against_measurements": {"summary": "This method failed its comparison with measurements on such contacts. Against 47 published barriers of cleanly laid contacts on III–V crystals, nearly all pure metals and two on an antimony-covered face, it was 0.30 eV off (root mean square), and 0.19 eV too low on average. The difference between two contacts on one crystal was 0.22 eV off, which is worse than the 0.17 eV of predicting none, though the difference between two semiconductors under one metal did beat that. These compounds, the ordered alloys and interface energies are unchecked. So these values are this method's, and aren't known to be a real contact's.", "properties": {}}, "notes": ["every interface is clean and at 0 K; the search lets the outer 3 to 4 Å of each crystal mix, which for a reactive metal can take up most or all of the contact, as that may be only 11 Å thick", "the search is short and can miss the lowest arrangement, and the barriers have no image lowering or band bending", "the k-mesh is shifted to leave out the zone's centre, so states at a band's very edge aren't sampled; a negative barrier means that the Fermi level lies in the band, and its size is rough", "VASP supplied the band edges' small steps from the k-mesh to the true extrema, and the spin–orbit shift"], "caution": "Some of these results are doubtful; see the notes after them.", "electron_barrier_eV": 0.88, "hole_barrier_eV": 0.69, "hse06_band_gap_eV": 1.57, "interface_energy_J_per_m2": 0.86, "interface_energy_with_no_reservoir_J_per_m2": 1.53, "values_are": "means over the cells", "cells_without_a_result": 0, "barrier_standard_error_eV": 0.16, "barrier_standard_error_is": "from the difference between a cell's two interfaces", "chemical_potentials_against_the_elements_eV": {"Al": -0.27, "Sb": -0.27, "Sc": -1.71, "P": -1.71}, "cells": [{"contact_face": "(111)", "contact_strains_percent": [-1.4, -5.1], "area_angstrom2": 57.3, "formula": "Al22P20Sb26Sc24", "electron_barrier_eV": 0.85, "hole_barrier_eV": 0.73, "interface_energy_J_per_m2": 0.81, "rough_electron_barriers_at_the_semiconductors_upper_and_lower_faces_from_the_field_in_its_middle_eV": [1.16, 0.53], "k_mesh": [4, 4, 1], "largest_force_eV_per_angstrom": 0.05, "relaxation_settled": true, "thickest_mixed_layer_angstrom": 0.6, "contact_atoms": 44, "contact_atoms_over_3.6_angstrom_from_the_semiconductors": 29, "structure_from_the_learned_potential": {"lattice_angstrom": [[4.37, 4.37, 0.0], [-8.74, 4.37, 0.0], [-4.655, 1.545, 38.637]], "species": ["Sc", "Sc", "Sc", "Sc", "Sc", "P", "P", "P", "P", "P", "Al", "Sc", "Sc", "Sc", "Sc", "Sb", "Sb", "Sb", "Al", "Al", "Al", "Sb", "Sb", "Sb", "Al", "Al", "Al", "Sb", "Sb", "Sb", "Al", "Al", "Al", "Sb", "Sb", "Sb", "Al", "Al", "Al", "Sb", "Sb", "Sb", "Al", "Al", "Al", "Sb", "Sb", "Sb", "Al", "Al", "Al", "Sb", "Sb", "Sb", "Al", "Al", "Al", "Sb", "Sb", "Sb", "Sb", "Sb", "Sc", "Sc", "Sc", "Sc", "Sc", "P", "P", "P", "P", "P", "Sc", "Sc", "Sc", "Sc", "Sc", "P", "P", "P", "P", "P", "Sc", "Sc", "Sc", "Sc", "Sc", "P", "P", "P", "P", "P"], "cartesian_positions_angstrom": [[0.061, 6.481, -15.228], [-0.831, 2.935, -15.196], [-3.486, 5.589, -15.184], [2.641, 3.802, -15.162], [-6.983, 4.703, -15.142], [-1.39, 5.019, -13.698], [-4.088, 7.588, -13.503], [-2.298, 1.462, -13.511], [1.13, 2.367, -13.486], [-4.917, 4.125, -13.463], [-2.817, 3.531, -12.556], [-2.057, 6.93, -12.134], [0.502, 4.412, -12.096], [-5.634, 6.191, -12.002], [-0.268, 0.811, -11.98], [-2.217, 4.632, -10.189], [-6.674, 4.42, -9.993], [2.332, 4.058, -9.974], [0.014, 4.345, -8.584], [-4.386, 4.39, -8.543], [-8.725, 4.382, -8.333], [-4.358, 6.509, -6.923], [-0.02, 2.245, -6.938], [-4.36, 2.174, -7.03], [-2.185, 2.185, -5.408], [-2.185, 6.555, -5.408], [2.185, 2.185, -5.408], [-2.185, 4.37, -3.863], [-6.555, 4.37, -3.863], [2.185, 4.37, -3.863], [-8.74, 4.37, -2.318], [0.0, 4.37, -2.318], [-4.37, 4.37, -2.318], [0.0, 2.185, -0.772], [-4.37, 2.185, -0.772], [-4.37, 6.555, -0.772], [-2.185, 6.555, 0.772], [-6.555, 6.555, 0.772], [-2.185, 2.185, 0.772], [-6.555, 4.37, 2.318], [2.185, 4.37, 2.318], [-2.185, 4.37, 2.318], [0.0, 4.37, 3.863], [-4.37, 4.37, 3.863], [0.0, 0.0, 3.863], [-4.37, 2.185, 5.408], [-4.37, 6.555, 5.408], [0.0, 2.185, 5.408], [-6.567, 6.558, 6.961], [-2.176, 2.178, 6.956], [-2.185, 6.544, 6.938], [-6.608, 4.35, 8.476], [-2.169, 4.369, 8.484], [2.167, 4.371, 8.534], [-4.404, 4.401, 10.003], [-0.046, 4.512, 10.233], [-4.377, 8.57, 10.239], [-0.562, 6.751, 11.754], [-3.656, 6.33, 11.765], [-7.254, 5.592, 12.053], [-1.478, 3.073, 12.082], [2.092, 4.16, 12.11], [-5.372, 4.6, 14.037], [-1.909, 5.391, 14.072], [-4.515, 8.132, 14.099], [-2.844, 1.91, 14.189], [0.637, 2.847, 14.289], [-2.486, 7.478, 15.539], [-3.409, 3.989, 15.597], [-5.974, 6.594, 15.604], [0.046, 4.87, 15.69], [-0.807, 1.321, 15.687], [-3.967, 6.023, 17.199], [-7.464, 5.127, 17.211], [-4.877, 2.535, 17.227], [-1.395, 3.376, 17.255], [2.12, 4.236, 17.256], [-2.856, 1.907, 18.79], [0.651, 2.775, 18.786], [-5.452, 4.555, 18.772], [-1.969, 5.417, 18.781], [-4.571, 8.037, 18.772], [-2.549, 7.444, 20.342], [-3.438, 3.939, 20.347], [-0.817, 1.317, 20.348], [-6.047, 6.578, 20.336], [0.054, 4.804, 20.352], [-4.902, 2.454, 21.934], [-1.426, 3.339, 21.936], [-7.51, 5.116, 21.907], [-4.019, 5.97, 21.914], [2.083, 4.236, 21.929]]}, "structure_relaxed_in_r2scan": {"lattice_angstrom": [[4.37, 4.37, 0.0], [-8.74, 4.37, 0.0], [-4.647, 1.538, 38.587]], "species": ["Sc", "Sc", "Sc", "Sc", "Sc", "P", "P", "P", "P", "P", "Al", "Sc", "Sc", "Sc", "Sc", "Sb", "Sb", "Sb", "Al", "Al", "Al", "Sb", "Sb", "Sb", "Al", "Al", "Al", "Sb", "Sb", "Sb", "Al", "Al", "Al", "Sb", "Sb", "Sb", "Al", "Al", "Al", "Sb", "Sb", "Sb", "Al", "Al", "Al", "Sb", "Sb", "Sb", "Al", "Al", "Al", "Sb", "Sb", "Sb", "Al", "Al", "Al", "Sb", "Sb", "Sb", "Sb", "Sb", "Sc", "Sc", "Sc", "Sc", "Sc", "P", "P", "P", "P", "P", "Sc", "Sc", "Sc", "Sc", "Sc", "P", "P", "P", "P", "P", "Sc", "Sc", "Sc", "Sc", "Sc", "P", "P", "P", "P", "P"], "cartesian_positions_angstrom": [[0.056, 6.488, -15.223], [-0.827, 2.947, -15.198], [-3.481, 5.606, -15.17], [2.639, 3.816, -15.156], [-6.976, 4.706, -15.135], [-1.379, 5.037, -13.678], [-4.082, 7.61, -13.492], [-2.307, 1.481, -13.512], [1.146, 2.371, -13.493], [-4.905, 4.128, -13.43], [-2.788, 3.552, -12.578], [-2.058, 6.947, -12.149], [0.516, 4.414, -12.144], [-5.625, 6.199, -12.014], [-0.29, 0.846, -12.033], [-2.198, 4.591, -10.182], [-6.677, 4.397, -9.963], [2.326, 4.097, -9.972], [0.031, 4.332, -8.588], [-4.383, 4.389, -8.546], [-8.732, 4.364, -8.341], [-4.36, 6.508, -6.911], [-0.018, 2.229, -6.934], [-4.367, 2.168, -7.023], [-2.185, 2.185, -5.408], [-2.185, 6.555, -5.408], [2.185, 2.185, -5.408], [-2.185, 4.37, -3.863], [-6.555, 4.37, -3.863], [2.185, 4.37, -3.863], [-8.74, 4.37, -2.318], [0.0, 4.37, -2.318], [-4.37, 4.37, -2.318], [0.0, 2.185, -0.772], [-4.37, 2.185, -0.772], [-4.37, 6.555, -0.772], [-2.185, 6.555, 0.772], [-6.555, 6.555, 0.772], [-2.185, 2.185, 0.772], [-6.555, 4.37, 2.318], [2.185, 4.37, 2.318], [-2.185, 4.37, 2.318], [0.0, 4.37, 3.863], [-4.37, 4.37, 3.863], [0.0, 0.0, 3.863], [-4.37, 2.185, 5.408], [-4.37, 6.555, 5.408], [0.0, 2.185, 5.408], [-6.567, 6.558, 6.965], [-2.175, 2.16, 6.959], [-2.187, 6.543, 6.943], [-6.633, 4.349, 8.489], [-2.18, 4.36, 8.486], [2.177, 4.36, 8.557], [-4.42, 4.382, 10.007], [-0.06, 4.493, 10.226], [-4.372, 8.559, 10.298], [-0.529, 6.739, 11.744], [-3.668, 6.294, 11.755], [-7.218, 5.588, 12.057], [-1.462, 3.083, 12.088], [2.112, 4.242, 12.118], [-5.389, 4.615, 14.061], [-1.924, 5.409, 14.081], [-4.51, 8.138, 14.118], [-2.839, 1.923, 14.218], [0.658, 2.85, 14.29], [-2.484, 7.477, 15.538], [-3.407, 3.996, 15.588], [-5.973, 6.606, 15.595], [0.045, 4.865, 15.666], [-0.797, 1.336, 15.67], [-3.973, 6.025, 17.212], [-7.467, 5.135, 17.226], [-4.871, 2.533, 17.234], [-1.391, 3.384, 17.264], [2.12, 4.254, 17.261], [-2.853, 1.91, 18.776], [0.654, 2.782, 18.768], [-5.447, 4.552, 18.757], [-1.965, 5.419, 18.767], [-4.569, 8.042, 18.755], [-2.546, 7.448, 20.328], [-3.433, 3.941, 20.338], [-0.813, 1.325, 20.343], [-6.041, 6.585, 20.321], [0.056, 4.806, 20.345], [-4.893, 2.458, 21.913], [-1.416, 3.34, 21.919], [-7.503, 5.122, 21.886], [-4.012, 5.975, 21.886], [2.093, 4.236, 21.903]]}}, {"contact_face": "(100)", "contact_strains_percent": [3.9, 3.9], "area_angstrom2": 76.4, "formula": "Al34P30Sb32Sc31", "electron_barrier_eV": 0.92, "hole_barrier_eV": 0.65, "interface_energy_J_per_m2": 0.91, "k_mesh": [4, 4, 1], "largest_force_eV_per_angstrom": 0.06, "relaxation_settled": true, "thickest_mixed_layer_angstrom": 0.4, "contact_atoms": 61, "contact_atoms_over_3.6_angstrom_from_the_semiconductors": 43, "structure_from_the_learned_potential": {"lattice_angstrom": [[8.74, 0.0, 0.0], [0.0, 8.74, 0.0], [1.767, -1.325, 41.645]], "species": ["P", "P", "P", "Sc", "Sc", "P", "Sc", "P", "Sc", "Sc", "Sc", "Sc", "Sc", "Sc", "P", "P", "Sc", "P", "P", "P", "Al", "Al", "Sc", "Sb", "Sb", "Sb", "Sb", "Al", "Al", "Al", "Al", "Sb", "Sb", "Sb", "Sb", "Al", "Al", "Al", "Al", "Sb", "Sb", "Sb", "Sb", "Al", "Al", "Al", "Al", "Sb", "Sb", "Sb", "Sb", "Al", "Al", "Al", "Al", "Sb", "Sb", "Sb", "Sb", "Al", "Al", "Al", "Al", "Sb", "Sb", "Sb", "Sb", "Al", "Al", "Al", "Al", "Sb", "Sb", "Sb", "Sb", "Al", "Al", "Al", "Al", "Sb", "Sb", "Sb", "Sb", "Al", "Al", "Al", "Al", "P", "P", "P", "P", "Sc", "Sc", "P", "Sc", "Sc", "Sc", "Sc", "Sc", "P", "P", "P", "Sc", "Sc", "Sc", "P", "P", "Sc", "P", "Sc", "P", "Sc", "P", "Sc", "P", "Sc", "P", "Sc", "P", "Sc", "P", "Sc", "P", "Sc", "P", "Sc", "P"], "cartesian_positions_angstrom": [[4.36, 6.566, -15.976], [7.856, 8.338, -15.913], [0.866, 4.797, -15.923], [7.014, 5.718, -15.942], [1.714, 7.416, -15.942], [6.133, 3.091, -15.9], [5.221, 0.469, -15.917], [2.586, 1.305, -15.896], [3.502, 3.928, -15.934], [8.733, 2.198, -15.893], [4.359, 6.562, -13.461], [7.725, 8.361, -13.328], [0.996, 4.77, -13.336], [6.046, 3.089, -13.305], [6.949, 5.758, -13.31], [1.769, 7.374, -13.308], [2.678, 1.304, -13.299], [3.554, 3.938, -13.301], [5.169, 0.456, -13.287], [8.732, 2.197, -13.172], [7.45, 6.323, -11.003], [1.284, 6.782, -11.0], [8.736, 2.191, -10.6], [6.706, 0.043, -10.147], [2.042, 4.326, -10.146], [2.266, 0.316, -10.08], [6.471, 4.054, -10.072], [4.468, 0.047, -8.561], [4.27, 4.324, -8.554], [0.079, 8.711, -8.457], [8.668, 4.411, -8.458], [4.37, 6.557, -7.036], [4.37, 2.184, -6.959], [0.0, 6.56, -6.917], [0.001, 2.189, -6.926], [6.555, 2.185, -5.408], [6.555, 6.555, -5.408], [2.185, 2.185, -5.408], [2.185, 6.555, -5.408], [6.555, 4.37, -3.863], [6.555, 0.0, -3.863], [2.185, 4.37, -3.863], [2.185, 0.0, -3.863], [0.0, 0.0, -2.318], [0.0, 4.37, -2.318], [4.37, 0.0, -2.318], [4.37, 4.37, -2.318], [0.0, 2.185, -0.772], [0.0, 6.555, -0.772], [4.37, 2.185, -0.772], [4.37, 6.555, -0.772], [2.185, 6.555, 0.772], [2.185, 2.185, 0.772], [6.555, 6.555, 0.772], [6.555, 2.185, 0.772], [2.185, 0.0, 2.318], [2.185, 4.37, 2.318], [6.555, 0.0, 2.318], [6.555, 4.37, 2.318], [4.37, 4.37, 3.863], [4.37, 0.0, 3.863], [0.0, 4.37, 3.863], [0.0, 0.0, 3.863], [4.37, 6.555, 5.408], [4.37, 2.185, 5.408], [0.0, 6.555, 5.408], [0.0, 2.185, 5.408], [6.532, 2.223, 6.965], [6.542, 6.575, 6.938], [2.197, 2.161, 6.938], [2.206, 6.513, 6.965], [6.496, 8.751, 8.47], [2.244, -0.016, 8.47], [6.499, 4.425, 8.534], [2.245, 4.311, 8.534], [-0.001, 8.736, 9.881], [0.001, 4.37, 9.965], [4.369, 8.733, 10.121], [4.371, 4.368, 10.206], [0.036, 2.163, 11.439], [8.702, 6.573, 11.442], [4.649, 2.14, 11.764], [4.09, 6.591, 11.769], [2.258, 1.839, 12.87], [6.479, 6.906, 12.873], [1.82, 7.779, 13.017], [6.919, 0.955, 13.019], [2.536, 3.355, 14.939], [6.224, 5.389, 14.939], [7.795, 1.791, 15.144], [0.961, 6.946, 15.147], [3.619, 6.171, 15.198], [5.14, 2.568, 15.202], [4.38, -0.0, 15.23], [0.01, 4.366, 15.24], [1.774, 0.753, 15.452], [6.99, 7.982, 15.453], [2.616, 3.461, 17.78], [6.143, 5.277, 17.777], [3.528, 6.076, 17.783], [5.227, 2.662, 17.783], [0.008, 4.369, 17.786], [7.828, 1.763, 17.853], [0.932, 6.976, 17.853], [4.38, -0.001, 17.863], [1.733, 0.866, 17.937], [7.022, 7.873, 17.936], [0.013, 4.369, 20.458], [4.377, -0.004, 20.476], [5.248, 2.628, 20.451], [0.896, 6.979, 20.462], [1.758, 0.872, 20.524], [6.131, 5.241, 20.415], [7.003, 7.868, 20.518], [2.627, 3.495, 20.424], [3.514, 6.104, 20.451], [7.863, 1.762, 20.464], [6.128, 5.238, 23.055], [1.754, 0.874, 23.125], [2.636, 3.491, 23.075], [7.001, 7.87, 23.111], [7.876, 1.754, 23.101], [3.505, 6.108, 23.079], [4.377, -0.004, 23.106], [0.015, 4.374, 23.08], [0.889, 6.992, 23.093], [5.252, 2.617, 23.077]]}, "structure_relaxed_in_r2scan": {"lattice_angstrom": [[8.74, 0.0, 0.0], [0.0, 8.74, 0.0], [1.763, -1.325, 41.649]], "species": ["P", "P", "P", "Sc", "Sc", "P", "Sc", "P", "Sc", "Sc", "Sc", "Sc", "Sc", "Sc", "P", "P", "Sc", "P", "P", "P", "Al", "Al", "Sc", "Sb", "Sb", "Sb", "Sb", "Al", "Al", "Al", "Al", "Sb", "Sb", "Sb", "Sb", "Al", "Al", "Al", "Al", "Sb", "Sb", "Sb", "Sb", "Al", "Al", "Al", "Al", "Sb", "Sb", "Sb", "Sb", "Al", "Al", "Al", "Al", "Sb", "Sb", "Sb", "Sb", "Al", "Al", "Al", "Al", "Sb", "Sb", "Sb", "Sb", "Al", "Al", "Al", "Al", "Sb", "Sb", "Sb", "Sb", "Al", "Al", "Al", "Al", "Sb", "Sb", "Sb", "Sb", "Al", "Al", "Al", "Al", "P", "P", "P", "P", "Sc", "Sc", "P", "Sc", "Sc", "Sc", "Sc", "Sc", "P", "P", "P", "Sc", "Sc", "Sc", "P", "P", "Sc", "P", "Sc", "P", "Sc", "P", "Sc", "P", "Sc", "P", "Sc", "P", "Sc", "P", "Sc", "P", "Sc", "P", "Sc", "P"], "cartesian_positions_angstrom": [[4.363, 6.565, -15.985], [7.858, 8.332, -15.932], [0.868, 4.799, -15.942], [7.004, 5.709, -15.979], [1.721, 7.421, -15.979], [6.133, 3.088, -15.909], [5.222, 0.465, -15.946], [2.59, 1.304, -15.908], [3.502, 3.928, -15.962], [8.732, 2.195, -15.931], [4.36, 6.564, -13.493], [7.74, 8.355, -13.392], [0.982, 4.776, -13.399], [6.033, 3.09, -13.349], [6.957, 5.759, -13.321], [1.766, 7.37, -13.321], [2.69, 1.301, -13.348], [3.543, 3.931, -13.3], [5.18, 0.46, -13.288], [8.733, 2.196, -13.182], [7.443, 6.318, -11.041], [1.294, 6.796, -11.04], [8.738, 2.191, -10.658], [6.702, 0.031, -10.155], [2.04, 4.344, -10.155], [2.236, 0.316, -10.046], [6.502, 4.06, -10.042], [4.464, 0.044, -8.565], [4.274, 4.329, -8.561], [0.06, 8.717, -8.434], [8.682, 4.4, -8.435], [4.37, 6.557, -7.028], [4.37, 2.186, -6.956], [0.0, 6.558, -6.905], [-0.0, 2.188, -6.911], [6.555, 2.185, -5.408], [6.555, 6.555, -5.408], [2.185, 2.185, -5.408], [2.185, 6.555, -5.408], [6.555, 4.37, -3.863], [6.555, 0.0, -3.863], [2.185, 4.37, -3.863], [2.185, 0.0, -3.863], [0.0, 0.0, -2.318], [0.0, 4.37, -2.318], [4.37, 0.0, -2.318], [4.37, 4.37, -2.318], [0.0, 2.185, -0.772], [0.0, 6.555, -0.772], [4.37, 2.185, -0.772], [4.37, 6.555, -0.772], [2.185, 6.555, 0.772], [2.185, 2.185, 0.772], [6.555, 6.555, 0.772], [6.555, 2.185, 0.772], [2.185, 0.0, 2.318], [2.185, 4.37, 2.318], [6.555, 0.0, 2.318], [6.555, 4.37, 2.318], [4.37, 4.37, 3.863], [4.37, 0.0, 3.863], [0.0, 4.37, 3.863], [0.0, 0.0, 3.863], [4.37, 6.555, 5.408], [4.37, 2.185, 5.408], [0.0, 6.555, 5.408], [0.0, 2.185, 5.408], [6.534, 2.225, 6.967], [6.544, 6.568, 6.942], [2.196, 2.169, 6.942], [2.206, 6.513, 6.967], [6.503, 8.754, 8.462], [2.238, -0.016, 8.462], [6.502, 4.422, 8.534], [2.239, 4.316, 8.534], [0.0, 8.738, 9.892], [0.0, 4.368, 9.982], [4.37, 8.736, 10.099], [4.371, 4.367, 10.203], [0.035, 2.158, 11.467], [8.705, 6.578, 11.467], [4.651, 2.13, 11.741], [4.089, 6.603, 11.743], [2.279, 1.848, 12.908], [6.462, 6.888, 12.909], [1.833, 7.773, 13.053], [6.908, 0.961, 13.053], [2.53, 3.341, 14.932], [6.219, 5.394, 14.931], [7.784, 1.779, 15.158], [0.966, 6.955, 15.159], [3.612, 6.175, 15.254], [5.136, 2.558, 15.254], [4.375, -0.003, 15.227], [0.005, 4.368, 15.262], [1.762, 0.756, 15.479], [6.987, 7.98, 15.477], [2.616, 3.458, 17.829], [6.135, 5.273, 17.822], [3.526, 6.075, 17.791], [5.226, 2.658, 17.792], [0.006, 4.367, 17.785], [7.832, 1.76, 17.884], [0.92, 6.978, 17.883], [4.374, -0.004, 17.886], [1.732, 0.867, 17.942], [7.019, 7.868, 17.939], [0.008, 4.37, 20.462], [4.375, -0.005, 20.476], [5.248, 2.622, 20.458], [0.891, 6.978, 20.466], [1.755, 0.867, 20.526], [6.13, 5.241, 20.422], [6.995, 7.871, 20.519], [2.624, 3.492, 20.431], [3.505, 6.104, 20.457], [7.862, 1.758, 20.47], [6.123, 5.241, 23.042], [1.753, 0.871, 23.123], [2.636, 3.482, 23.061], [6.996, 7.87, 23.113], [7.875, 1.753, 23.086], [3.502, 6.105, 23.077], [4.372, -0.008, 23.089], [0.012, 4.373, 23.078], [0.878, 6.995, 23.077], [5.252, 2.615, 23.081]]}}], "notes_on_the_results": {"notes": ["in cell 1 the two interfaces together are rich in the semiconductor's anions, as the search could choose among a face's endings and add atoms; a real contact with fewer to draw on could have another barrier", "the search could add or remove atoms at the chemical potentials given, as if from a reservoir, and the interface energy includes what that gained; had the two crystals been their only source, with pure elements left over, the same cells would give 1.53 J/m², or less if those elements reacted in turn"]}, "run_times": ["structure search with the learned potential PET-MAD, 2 runs (92 to 127 atoms): 369 to 438 s each on 16 vCPUs (AMD EPYC).", "r²SCAN relaxation in our DFT code, 2 runs (92 to 127 atoms): 79 to 96 s each on 16 vCPUs (AMD EPYC).", "r²SCAN single point in our DFT code (92 atoms): 271 s on 16 vCPUs (AMD EPYC).", "r²SCAN single point in our DFT code (127 atoms): 183 s on 16 vCPUs (Intel Xeon)."]}